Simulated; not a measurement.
{"formula": "Dy2Mo3O10(SeO3)2·H2O", "space_group": "P2_1/m", "property": "electric field gradients and quadrupole couplings", "method": {"name": "r²SCAN", "program": "our DFT code", "known_error": "In our tests on 74 crystals, 83 quadrupole couplings of various elements lay typically 10% from the measured ones, and within 25% four times in five, though small ones can be far off."}, "notes": ["The gradients are for atoms at rest. Vzz is the tensor's principal value of largest size. A coupling is the size of eQVzz/h, for the isotope's tabulated quadrupole moment Q (Stone, IAEA, INDC(NDS)-0833, 2021). A site's number counts its element's sites in the structure's order.", "Our tests had no ²H. Where water or a CH₃, NH₃ or NH₄ group turns, a measured coupling is an average, and can be far smaller.", "Any hyperfine field from the 4f moments of Dy is left out.", "The remaining notes are on the crystal's structure and ground state.", "Dy is calculated as trivalent, with its 4f electrons held in the core, so their moment and levels are left out. Its PAW file is pslibrary's, regenerated with an added f projector that was set by agreement with VASP.", "The gap in r²SCAN is typically 20 to 30% too narrow, by our tests."], "caution": "Some of these results are doubtful; see the notes after them.", "values": {"sites": {"Dy1": {"Vzz_1e21_V_per_m2": null}, "Dy2": {"Vzz_1e21_V_per_m2": null}, "Mo1": {"Vzz_1e21_V_per_m2": 9.42, "asymmetry": 0.75, "isotope": "95Mo", "quadrupole_coupling_size_MHz": 5.01, "highest_NQR_line_MHz": 1.38}, "Mo2": {"Vzz_1e21_V_per_m2": -8.03, "asymmetry": 0.79, "isotope": "95Mo", "quadrupole_coupling_size_MHz": 4.27, "highest_NQR_line_MHz": 1.17}, "H": {"Vzz_1e21_V_per_m2": 3.5, "asymmetry": 0.15, "isotope": "2H", "quadrupole_coupling_size_MHz": 0.242, "highest_NQR_line_MHz": 0.191}, "Se1": {"Vzz_1e21_V_per_m2": -37.0, "asymmetry": 0.07}, "Se2": {"Vzz_1e21_V_per_m2": -35.6, "asymmetry": 0.08}, "O1": {"Vzz_1e21_V_per_m2": -15.3, "asymmetry": 0.62, "Vzz_axis": "at 87° to the line to its nearest atom, an H", "isotope": "17O", "quadrupole_coupling_size_MHz": 9.44, "highest_NQR_line_MHz": 2.66}, "O2": {"Vzz_1e21_V_per_m2": 13.8, "asymmetry": 0.31, "Vzz_axis": "towards a neighbouring Se", "isotope": "17O", "quadrupole_coupling_size_MHz": 8.55, "highest_NQR_line_MHz": 2.52}, "O3": {"Vzz_1e21_V_per_m2": 4.28, "asymmetry": 0.3, "Vzz_axis": "along b", "isotope": "17O", "quadrupole_coupling_size_MHz": 2.65, "highest_NQR_line_MHz": 0.781}, "O4": {"Vzz_1e21_V_per_m2": 1.11, "asymmetry": 0.26, "Vzz_axis": "along b", "isotope": "17O", "quadrupole_coupling_size_MHz": 0.688, "highest_NQR_line_MHz": 0.204}, "O5": {"Vzz_1e21_V_per_m2": 4.67, "asymmetry": 0.63, "Vzz_axis": "along b", "isotope": "17O", "quadrupole_coupling_size_MHz": 2.89, "highest_NQR_line_MHz": 0.813}, "O6": {"Vzz_1e21_V_per_m2": 13.6, "asymmetry": 0.17, "Vzz_axis": "towards a neighbouring Se", "isotope": "17O", "quadrupole_coupling_size_MHz": 8.44, "highest_NQR_line_MHz": 2.52}, "O7": {"Vzz_1e21_V_per_m2": -0.85, "asymmetry": 0.56, "Vzz_axis": "at 79° to its shortest bond (to Mo)", "isotope": "17O", "quadrupole_coupling_size_MHz": 0.524, "highest_NQR_line_MHz": 0.149}, "O8": {"Vzz_1e21_V_per_m2": 3.28, "asymmetry": 0.88, "Vzz_axis": "at 87° to its shortest bond (to Mo)", "isotope": "17O", "quadrupole_coupling_size_MHz": 2.03, "highest_NQR_line_MHz": 0.547}, "O9": {"Vzz_1e21_V_per_m2": 13.4, "asymmetry": 0.21, "Vzz_axis": "towards a neighbouring Se", "isotope": "17O", "quadrupole_coupling_size_MHz": 8.29, "highest_NQR_line_MHz": 2.47}, "O10": {"Vzz_1e21_V_per_m2": 4.29, "asymmetry": 0.66, "Vzz_axis": "at 69° to its shortest bond (to Mo)", "isotope": "17O", "quadrupole_coupling_size_MHz": 2.65, "highest_NQR_line_MHz": 0.743}, "O11": {"Vzz_1e21_V_per_m2": 14.3, "asymmetry": 0.36, "Vzz_axis": "towards a neighbouring Se", "isotope": "17O", "quadrupole_coupling_size_MHz": 8.85, "highest_NQR_line_MHz": 2.59}, "O12": {"Vzz_1e21_V_per_m2": 3.55, "asymmetry": 0.98, "isotope": "17O", "quadrupole_coupling_size_MHz": 2.2, "highest_NQR_line_MHz": 0.583}}}, "structure": {"cell": {"a": 6.762, "b": 7.196, "c": 14.148, "beta": 99.56}, "sites": [["Dy", "2e", 0.1172, 0.25, 0.0393], ["Dy", "2e", 0.7531, 0.25, 0.6228], ["Mo", "2e", 0.6332, 0.25, 0.1674], ["Mo", "4f", 0.2889, 0.0042, 0.6372], ["H", "4f", 0.2518, 0.1434, 0.8549], ["Se", "2e", 0.2452, 0.25, 0.3089], ["Se", "2e", 0.708, 0.25, 0.8841], ["O", "2e", 0.201, 0.25, 0.8866], ["O", "2e", 0.3021, 0.25, 0.1975], ["O", "2e", 0.4061, 0.25, 0.6308], ["O", "2e", 0.4788, 0.25, 0.0561], ["O", "2e", 0.7309, 0.25, 0.3239], ["O", "2e", 0.786, 0.25, 0.7776], ["O", "2e", 0.8744, 0.25, 0.1386], ["O", "4f", 0.0472, 0.0732, 0.6445], ["O", "4f", 0.1506, 0.5736, 0.0551], ["O", "4f", 0.2656, 0.5659, 0.5187], ["O", "4f", 0.3826, 0.061, 0.3566], ["O", "4f", 0.3764, 0.5057, 0.7857]], "relaxed_in": "r²SCAN", "starting_structure": "a measured one from the Crystallography Open Database"}, "ground_state": {"method": "r²SCAN", "program": "our DFT code", "energy_above_hull_meV_per_atom": 0, "magnetic_order_without_4f_moments": "none"}, "notes_on_the_results": {"notes": ["In 10²¹ V/m², Vzz comes out as −3.97 (asymmetry 0.27) at Dy1 and −11.0 (asymmetry 0.19) at Dy2. That isn't given as a value, since the 4f electrons are frozen as a round shell, which leaves out their own gradient.", "By Löwdin's projections, O1's p orbital along the axis of Vzz holds 1.94 electrons, and the two across it 1.56 each on average; O11's p orbital along the axis of Vzz holds 1.40 electrons, and the two across it 1.79 each on average; O2's p orbital along the axis of Vzz holds 1.40 electrons, and the two across it 1.79 each on average. These counts move charge from anions to cations, so they compare only between sites with like neighbours, and to about 0.03 electron. In our tests such counts followed large changes of a gradient, but not always those of about 10%.", "Where the asymmetry is near 1, Vzz's sign and axis say little."]}, "run_times": {"this_property": ["Our DFT code, r²SCAN single point with electric field gradients (52 atoms, 60 k-points): 39 s on 16 vCPUs (AMD EPYC).", "Our DFT code, r²SCAN single point (52 atoms, 60 k-points): 59 s on 16 vCPUs (AMD EPYC).", "Together these used 26 vCPU-minutes."]}}